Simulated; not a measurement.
{"molecule": "CoCp(thf)", "what": "How (cyclopentadienyl)(tetrahydrofuran)cobalt ionises, takes up an electron and breaks into ions, in the gas", "formula": "C9H13CoO", "ligands": {"Cp": "cyclopentadienyl", "thf": "tetrahydrofuran"}, "about": "Each species is calculated as one molecule in vacuum, in its lowest form found. Molecules are chosen to fill series, and some have never been made.", "series": ["The ions of MCp(thf), in the gas", "The ions of CoCpL (L neutral), in the gas", "Ions by the loss of Cp from MCp(thf), in the gas", "Ions by the loss of Cp from CoCpL (L neutral), in the gas", "Ions by the loss of thf from MCp(thf), in the gas", "Ions by the loss of L from CoCpL (L neutral), in the gas"], "method": {"program": "PySCF 2.15.1, with density fitting. Our own code converges most of its orbitals, by direct minimisation, moves the atoms, and does some of its sums in a faster order.", "structures": "Relaxed in ωB97X-D3(BJ) and def2-TZVP (def2-SVP on C and H past 12 atoms), with core potentials beyond Kr, and with diffuse s and p functions for an anion. Differences of its forces gave the harmonic vibrations. Hirshfeld's charges and spins rest on spherical, spin-restricted Hartree–Fock atoms in their ground configurations, with fractional fillings.", "search": "A neutral's shapes, conformers and spins were searched with the learned potential OrbMol-v2, and then with DFT. Each ion was relaxed in its likely spins, first in def2-SVP, from the neutral's structure, from forms that the potential proposed and, with up to 8 atoms, from stretched and bent ones. It's the lowest form that any start reached, even if its bonds changed. Other isomers weren't searched for, and may lie lower.", "energies": "Differences of single points on those structures, with all electrons and scalar relativity (X2C), in x2c-TZVPPall with diffuse s, p and d functions (on H, x2c-TZVPall with a diffuse s). Each electronic state is the lowest found in ωB97X-D3(BJ), and the other methods start from it. Open shells are unrestricted, and so is a singlet where that was found to lower it. The main method is ωB97M-V, whose VV10 term is added after convergence, and B2GP-PLYP is a double hybrid. Each species has the spin that is lowest in ωB97M-V, unless all three other functionals put another lower. PBE0, and r²SCAN more so, tend to spread a hole or an extra electron too widely, which makes such ions too stable. An anion counts only if it holds its electron, in ωB97M-V and at its own structure, since the energy of one that doesn't depends on the basis.", "shared_terms": "Every method's value includes the same spin–orbit shift, from two-component X2C with Boettger's screening, in a split-valence basis, with 30% exact and 70% non-collinear Slater exchange, whose spin part is scaled where a transition metal's spin would otherwise change. In tests that scaling itself lowered a state by up to 0.14 eV (2% of an ionisation energy), and which states had it isn't recorded. The shift can also miss much of a degenerate level's lowering, which matters most in small radicals of heavy metals. Adiabatic values and thresholds are for 0 K, with the same unscaled zero-point energies. Vertical ones have none. An affinity is positive where the anion lies below the neutral.", "neutrals_whose_search_was_refined_in_PBE0-D3(BJ)_in_dft": ["CoCp(thf)", "Cp", "CoCp", "THF"]}, "checks_against_measurements": ["On 24 measured vertical ionisation energies of transition metals' compounds (d⁰ and d¹⁰ halides and oxides, metallocenes and two carbonyls), ωB97M-V is off by a mean of 0.22 eV (2.3%), which passes the limit of 5% that was set beforehand, as do its trends. It had no case like this one, so this counts as unchecked.", "On 23 measured adiabatic ionisation energies of transition metals' compounds (small oxides, carbonyls, Cp compounds and three monofluorides), ωB97M-V is off by a mean of 0.22 eV (2.9%), which passes the limit of 5% that was set beforehand, as do its trends. It had no case like this one, so this counts as unchecked.", "On 36 measured adiabatic electron affinities of transition metals' compounds (mostly oxides and carbonyls, with only two halides), ωB97M-V is off by a mean of 0.20 eV (9.8%), which passes the limit of 12% that was set beforehand, as do its trends. It had no case like this one, so this counts as unchecked.", "On 14 measured vertical detachment energies (two thirds of them of metal halides' closed-shell anions), ωB97M-V is off by a mean of 0.13 eV (2.7%), but that is too few to judge. It gave no value for 1 more. Its mean signed error is -2.0%, and its largest is 0.22 eV. Its differences between related molecules are 17% off, and 5 of the 5 that are clearly not zero have the right sign. The other methods' mean errors are PBE0-D3(BJ) 11.1% on 14, r²SCAN-D4 15.0% on 14, B2GP-PLYP-D3(BJ) 5.4% on 14, CCSD(T) 1.2% on 14.", "On 16 measured thresholds of dissociative ionisation (of halomethanes, three hydrides and three carbonyls), ωB97M-V is off by a mean of 0.25 eV (2.1%), which passes the limit of 3% that was set beforehand, as do its trends. It had no case like this one, so this counts as unchecked.", "Vertical affinities and the other thresholds have no check of their own."], "check_of_the_search": "120 of these molecules, of up to 25 atoms, were drawn at random and calculated again from other starts, with twice the search. Of 63 main-group ones, 59 kept their ionisation energies and adiabatic affinity within 0.05 eV (about 0.5% of an ionisation energy), and in 1 a value changed by over 0.2 eV or only one search found the ion. Of 57 with a transition metal, 54 kept their ionisation energies and adiabatic affinity within 0.05 eV (about 0.5% of an ionisation energy), and in none a value changed by over 0.2 eV or only one search found the ion.", "check_in_a_second_code": "Psi4 1.11 repeated ωB97M-V's single points for 56 small molecules drawn at random, from its own first guess and with no search for the electronic state. Of 99 adiabatic ionisation energies and affinities, 88 agree within 0.02 eV (about 0.2% of an ionisation energy, or 1% of an affinity), and 9 differ by over 0.1 eV. In 8 of those Psi4's total energies are the higher, as they would be if it stopped in a higher state. The median difference is 0.3 meV. ", "doubts": ["Some of these results are doubtful; see the notes after them."], "ionisation": {"vertical_ionisation_energy": {"eV": {"ωB97M-V": 5.56, "PBE0-D3(BJ)": 5.48, "r²SCAN-D4": 5.66, "B2GP-PLYP-D3(BJ)": 5.93}, "agreement": "They agree on its sign, and span 0.45 eV (8% of ωB97M-V's).", "of_which_eV": {"spin–orbit": 0.0}}, "adiabatic_ionisation_energy": {"eV": {"ωB97M-V": 5.49, "PBE0-D3(BJ)": 5.4, "r²SCAN-D4": 5.55, "B2GP-PLYP-D3(BJ)": 5.83}, "agreement": "They agree on its sign, and span 0.43 eV (8% of ωB97M-V's).", "of_which_eV": {"zero-point": 0.05, "spin–orbit": 0.0}}, "the_ion's_relaxation_from_the_neutral's_structure_in_ωB97M-V_eV": -0.13, "the_orbital_that_is_emptied_in_ωB97M-V": {"percent_on": {"Co 3d": 92, "C 2p": 6}, "rms_radius_Å": 1.0, "without_that_electron_it_is_a": "quartet"}}, "attachment": {"adiabatic_electron_affinity": {"the_ion_is": "loosely held pieces", "eV": {"ωB97M-V": -0.27, "PBE0-D3(BJ)": -0.14, "r²SCAN-D4": -0.14, "B2GP-PLYP-D3(BJ)": -0.3}, "agreement": "They agree on its sign, and span 0.16 eV (59% of ωB97M-V's).", "of_which_eV": {"zero-point": 0.07, "spin–orbit": 0.0}}, "anion's_vertical_detachment_energy": {"the_ion_is": "loosely held pieces", "eV": {"ωB97M-V": 1.06, "PBE0-D3(BJ)": 1.24, "r²SCAN-D4": 1.5, "B2GP-PLYP-D3(BJ)": 1.2}, "agreement": "They agree on its sign, and span 0.44 eV (42% of ωB97M-V's).", "of_which_eV": {"spin–orbit": -0.02}}, "the_extra_electron's_orbital_in_the_relaxed_anion_in_ωB97M-V": {"percent_on": {"Co 4s": 76, "beyond the free atoms' filled and partly filled shells": 19}, "rms_radius_Å": 2.2, "without_that_electron_it_is_a": "triplet"}, "notes": ["At the neutral's structure, CoCp(thf)⁻ isn't bound in these calculations, so no vertical affinity is given.", "CoCp(thf)⁻ has 1 stretched or broken Co–O bond (4.81 Å). Without the long bond, its pieces are C5H5Co (Hirshfeld charge -0.87) and C4H8O (Hirshfeld charge -0.13).", "A spectrum is unlikely to show the adiabatic value, since that form is so unlike the neutral, and a barrier may lie between them.", "In the search's def2-SVP, the lowest form with the neutral's bonds is a doublet 0.3 eV higher, which may not be a minimum.", "In ωB97M-V the anion lies above the neutral and a free electron, so it's at best metastable.", "With its dipole of 6.7 D in ωB97M-V, the neutral probably does hold an electron at its own structure, in a diffuse orbital, by up to a few tenths of an eV."]}, "breaking": {"a_threshold_is": "The least energy that an electron has to bring, for two parts at rest in their lowest forms. An ion can appear later than that, since no barrier or rate of breaking is calculated, and attachment happens only at the molecule's resonances, which aren't calculated either. A negative threshold means that the step gives out energy. To break a bond into neutrals or an ion pair, an electron usually has to excite the molecule first, which can take several eV more than the energy given. Only the breaks that are listed were calculated, and another, such as one within a ligand or the loss of H2 or HX, may need less.", "breaks": [{"parts": [{"species": "Co(thf)", "name": "(tetrahydrofuran)cobalt", "spins": {"Co(thf)": "quartet", "Co(thf)⁺": "triplet", "Co(thf)⁻": "triplet"}, "in_ωB97M-V_eV": {"adiabatic ionisation energy": 5.67, "adiabatic electron affinity, to Co(thf)⁻ (as loosely held pieces)": 0.51}, "notes": ["Co(thf)⁻ has 1 stretched or broken Co–O bond (4.97 Å). Without the long bond, its pieces are Co (Hirshfeld charge -0.81) and C4H8O (Hirshfeld charge -0.19).", "In the search's def2-SVP, the lowest form with the neutral's bonds is a triplet 0.2 eV higher, which may not be a minimum."]}, {"species": "Cp", "name": "cyclopentadienyl radical", "spins": {"Cp": "doublet", "Cp⁺": "triplet", "Cp⁻": "singlet"}, "in_ωB97M-V_eV": {"adiabatic ionisation energy": 8.32, "adiabatic electron affinity": 1.78}}], "thresholds": [{"bond dissociation energy at 0 K": "CoCp(thf) → Co(thf) + Cp", "eV": {"ωB97M-V": 3.37, "PBE0-D3(BJ)": 3.28, "r²SCAN-D4": 3.44, "B2GP-PLYP-D3(BJ)": 3.73}, "agreement": "They agree on its sign, and span 0.45 eV (13% of ωB97M-V's).", "of_which_eV": {"zero-point": -0.14, "spin–orbit": -0.01}}, {"dissociative ionisation": "e⁻ + CoCp(thf) → Co(thf)⁺ + Cp + 2 e⁻", "eV": {"ωB97M-V": 9.04, "PBE0-D3(BJ)": 9.1, "r²SCAN-D4": 9.4, "B2GP-PLYP-D3(BJ)": 9.16}, "agreement": "They agree on its sign, and span 0.36 eV (4% of ωB97M-V's).", "of_which_eV": {"zero-point": -0.14, "spin–orbit": -0.06}, "dissociation_energy_of_CoCp(thf)⁺_into_these_in_ωB97M-V_eV": 3.55}, {"dissociative ionisation": "e⁻ + CoCp(thf) → Co(thf) + Cp⁺ + 2 e⁻", "eV": {"ωB97M-V": 11.69, "PBE0-D3(BJ)": 11.53, "r²SCAN-D4": 11.64, "B2GP-PLYP-D3(BJ)": 11.91}, "agreement": "They agree on its sign, and span 0.38 eV (3% of ωB97M-V's).", "of_which_eV": {"zero-point": -0.06, "spin–orbit": -0.01}, "dissociation_energy_of_CoCp(thf)⁺_into_these_in_ωB97M-V_eV": 6.2}, {"dissociative attachment": "e⁻ + CoCp(thf) → Co(thf)⁻ (as loosely held pieces) + Cp", "eV": {"ωB97M-V": 2.86, "PBE0-D3(BJ)": 2.7, "r²SCAN-D4": 2.88, "B2GP-PLYP-D3(BJ)": 3.01}, "agreement": "They agree on its sign, and span 0.31 eV (11% of ωB97M-V's).", "of_which_eV": {"zero-point": -0.17, "spin–orbit": 0.0}, "dissociation_energy_of_CoCp(thf)⁻_into_these_in_ωB97M-V_eV": 2.58}, {"dissociative attachment": "e⁻ + CoCp(thf) → Co(thf) + Cp⁻", "eV": {"ωB97M-V": 1.59, "PBE0-D3(BJ)": 1.55, "r²SCAN-D4": 1.76, "B2GP-PLYP-D3(BJ)": 1.89}, "agreement": "They agree on its sign, and span 0.34 eV (21% of ωB97M-V's).", "of_which_eV": {"zero-point": -0.13, "spin–orbit": -0.01}, "dissociation_energy_of_CoCp(thf)⁻_into_these_in_ωB97M-V_eV": 1.32}, {"ion pair": "e⁻ + CoCp(thf) → Co(thf)⁺ + Cp⁻ + e⁻", "eV": {"ωB97M-V": 7.26, "PBE0-D3(BJ)": 7.37, "r²SCAN-D4": 7.71, "B2GP-PLYP-D3(BJ)": 7.32}, "agreement": "They agree on its sign, and span 0.45 eV (6% of ωB97M-V's).", "of_which_eV": {"zero-point": -0.14, "spin–orbit": -0.06}}]}, {"parts": [{"species": "CoCp", "name": "(cyclopentadienyl)cobalt", "spins": {"CoCp": "triplet", "CoCp⁺": "quartet", "CoCp⁻": "quartet"}, "in_ωB97M-V_eV": {"adiabatic ionisation energy": 6.74, "adiabatic electron affinity": 0.65}}, {"species": "THF", "name": "tetrahydrofuran", "spins": {"THF": "singlet", "THF⁺": "doublet"}, "in_ωB97M-V_eV": {"adiabatic ionisation energy": 9.22}, "notes": ["No form of THF⁻ was found that holds its electron and lies less than 1 eV above THF, in ωB97X-D3(BJ) and without zero-point energy."]}], "thresholds": [{"bond dissociation energy at 0 K": "CoCp(thf) → CoCp + THF", "eV": {"ωB97M-V": 1.05, "PBE0-D3(BJ)": 1.04, "r²SCAN-D4": 1.22, "B2GP-PLYP-D3(BJ)": 1.17}, "agreement": "They agree on its sign, and span 0.18 eV (17% of ωB97M-V's).", "of_which_eV": {"zero-point": -0.08, "spin–orbit": 0.0}}, {"dissociative ionisation": "e⁻ + CoCp(thf) → CoCp⁺ + THF + 2 e⁻", "eV": {"ωB97M-V": 7.79, "PBE0-D3(BJ)": 7.68, "r²SCAN-D4": 7.94, "B2GP-PLYP-D3(BJ)": 8.23}, "agreement": "They agree on its sign, and span 0.55 eV (7% of ωB97M-V's).", "of_which_eV": {"zero-point": -0.03, "spin–orbit": 0.0}, "dissociation_energy_of_CoCp(thf)⁺_into_these_in_ωB97M-V_eV": 2.3}, {"dissociative ionisation": "e⁻ + CoCp(thf) → CoCp + THF⁺ + 2 e⁻", "eV": {"ωB97M-V": 10.27, "PBE0-D3(BJ)": 10.09, "r²SCAN-D4": 10.14, "B2GP-PLYP-D3(BJ)": 10.5}, "agreement": "They agree on its sign, and span 0.41 eV (4% of ωB97M-V's).", "of_which_eV": {"zero-point": -0.18, "spin–orbit": 0.0}, "dissociation_energy_of_CoCp(thf)⁺_into_these_in_ωB97M-V_eV": 4.78}, {"dissociative attachment": "e⁻ + CoCp(thf) → CoCp⁻ + THF", "eV": {"ωB97M-V": 0.4, "PBE0-D3(BJ)": 0.24, "r²SCAN-D4": 0.22, "B2GP-PLYP-D3(BJ)": 0.39}, "agreement": "They agree on its sign, and span 0.18 eV (45% of ωB97M-V's).", "of_which_eV": {"zero-point": -0.14, "spin–orbit": 0.0}, "dissociation_energy_of_CoCp(thf)⁻_into_these_in_ωB97M-V_eV": 0.12}, {"ion pair": "e⁻ + CoCp(thf) → CoCp⁻ + THF⁺ + e⁻", "eV": {"ωB97M-V": 9.62, "PBE0-D3(BJ)": 9.29, "r²SCAN-D4": 9.14, "B2GP-PLYP-D3(BJ)": 9.72}, "agreement": "They agree on its sign, and span 0.58 eV (6% of ωB97M-V's).", "of_which_eV": {"zero-point": -0.23, "spin–orbit": 0.0}}]}], "notes": ["In ωB97M-V the lowest dissociative ionisation here is e⁻ + CoCp(thf) → CoCp⁺ + THF + 2 e⁻, at 7.79 eV. It's the lowest in the other methods too.", "In ωB97M-V the lowest dissociative attachment here is e⁻ + CoCp(thf) → CoCp⁻ + THF, at 0.40 eV. It's the lowest in the other methods too."]}, "structures": [{"species": "CoCp(thf)", "spin": "triplet", "⟨S²⟩_in_ωB97M-V": 2.02, "spins_relaxed": ["singlet", "triplet"], "in_ωB97X-D3(BJ)": {"parts": [{"part": "Co", "count": 1, "Hirshfeld_charge_e": 0.06, "Hirshfeld_spin": 1.85}, {"part": "Cp", "count": 1, "distances_Å": {"Co–C": [2.112, 2.129, 2.14, 2.17, 2.173]}, "Hirshfeld_charge_e": -0.31, "Hirshfeld_spin": 0.1}, {"part": "thf", "count": 1, "distances_Å": {"Co–O": 2.017}, "Hirshfeld_charge_e": 0.26, "Hirshfeld_spin": 0.04}], "angles_degrees": {"Cp–Co–O": [154]}, "zero_point_energy_eV": 5.524, "atoms_Å": "Co 0.000 0.000 0.000; C 0.334 -1.938 -0.843; C 0.422 -0.925 -1.851; C -0.848 -0.276 -1.933; C -1.721 -0.886 -0.981; C -0.989 -1.910 -0.310; H 1.123 -2.638 -0.564; H 1.289 -0.718 -2.480; H -1.113 0.524 -2.626; H -2.770 -0.633 -0.817; H -1.378 -2.571 0.466; C -0.933 1.185 3.951; C 0.519 0.706 4.032; C 1.055 1.065 2.651; O -0.086 0.972 1.765; C -1.309 0.812 2.524; H -1.590 0.707 4.692; H -0.989 2.276 4.095; H 0.554 -0.385 4.183; H 1.094 1.183 4.839; H 1.434 2.100 2.609; H 1.835 0.382 2.285; H -1.631 -0.237 2.434; H -2.070 1.459 2.066"}}, {"species": "CoCp(thf)⁺", "spin": "quartet", "⟨S²⟩_in_ωB97M-V": 3.76, "spins_relaxed": ["doublet", "quartet"], "electronic_energies_of_other_low_spins_over_this_one_eV": {"doublet": {"ωB97M-V": 0.57, "PBE0-D3(BJ)": 0.57, "r²SCAN-D4": 0.31, "B2GP-PLYP-D3(BJ)": 0.72, "note": "This is a mixture of spins (⟨S²⟩ is 1.11 in ωB97M-V), so the pure doublet's gap may differ much."}}, "starts_relaxed": {"by the learned potential": 52, "by DFT": 5}, "in_ωB97X-D3(BJ)": {"parts": [{"part": "Co", "count": 1, "Hirshfeld_charge_e": 0.45, "Hirshfeld_spin": 2.57}, {"part": "Cp", "count": 1, "distances_Å": {"Co–C": [2.114, 2.158, 2.16, 2.234, 2.236]}, "Hirshfeld_charge_e": 0.15, "Hirshfeld_spin": 0.36}, {"part": "thf", "count": 1, "distances_Å": {"Co–O": 1.931}, "Hirshfeld_charge_e": 0.39, "Hirshfeld_spin": 0.07}], "angles_degrees": {"Cp–Co–O": [148]}, "zero_point_energy_eV": 5.57, "atoms_Å": "Co 0.000 0.000 0.000; C -1.825 -0.697 0.809; C -0.869 -0.633 1.872; C -0.500 0.733 2.050; C -1.220 1.514 1.105; C -2.037 0.636 0.334; H -2.336 -1.594 0.457; H -0.505 -1.477 2.459; H 0.213 1.110 2.784; H -1.156 2.596 0.985; H -2.723 0.932 -0.461; C 3.700 1.679 -1.190; C 3.324 0.905 -2.457; C 2.323 -0.114 -1.937; O 1.643 0.578 -0.832; C 2.372 1.802 -0.462; H 4.422 1.110 -0.583; H 4.137 2.665 -1.404; H 4.185 0.419 -2.936; H 2.849 1.569 -3.196; H 1.557 -0.412 -2.668; H 2.809 -1.008 -1.517; H 2.448 1.820 0.633; H 1.771 2.655 -0.811"}}, {"species": "CoCp(thf)⁻", "spin": "quartet", "⟨S²⟩_in_ωB97M-V": 3.77, "spins_relaxed": ["doublet", "quartet"], "starts_relaxed": {"by the learned potential": 28, "by DFT": 4}, "in_ωB97X-D3(BJ)": {"parts": [{"part": "Co", "count": 1, "Hirshfeld_charge_e": -0.31, "Hirshfeld_spin": 2.75}, {"part": "Cp", "count": 1, "distances_Å": {"Co–C": [2.362, 2.369, 2.379, 2.385, 2.395]}, "Hirshfeld_charge_e": -0.56, "Hirshfeld_spin": 0.14}, {"part": "thf", "count": 1, "distances_Å": {"Co–O": 4.814}, "Hirshfeld_charge_e": -0.13, "Hirshfeld_spin": 0.1}], "angles_degrees": {"Cp–Co–O": [81]}, "zero_point_energy_eV": 5.454, "atoms_Å": "Co 0.000 0.000 0.000; C -0.395 -0.534 -2.274; C 0.542 0.540 -2.252; C -0.101 1.684 -1.700; C -1.443 1.316 -1.369; C -1.619 -0.052 -1.720; H -0.210 -1.543 -2.648; H 1.577 0.495 -2.598; H 0.349 2.670 -1.568; H -2.208 1.971 -0.948; H -2.538 -0.629 -1.596; C -1.276 2.782 2.777; C -0.504 3.486 1.656; C -1.604 4.252 0.906; O -2.856 3.660 1.275; C -2.604 2.506 2.085; H -0.778 1.859 3.109; H -1.423 3.448 3.646; H -0.047 2.725 1.002; H 0.295 4.148 2.024; H -1.639 5.320 1.190; H -1.475 4.192 -0.188; H -2.521 1.602 1.454; H -3.456 2.388 2.774"}}], "notes_on_the_results": {"doubts": ["CoCp⁻ keeps 1 imaginary mode, of up to 175i cm⁻¹, which pushing the atoms that way didn't remove."]}, "run_times": ["ωB97X-D3(BJ) relaxations of a neutral species, with its vibrations, and its single points in four functionals and with spin–orbit coupling, and its ions at that structure, its Hartree–Fock orbitals and its dipole in small fields, in PySCF (24 atoms): 3,323 s on 16 vCPUs (AMD EPYC).", "search over the ions' shapes, conformers and spins, with the learned potential OrbMol-v2, 5 runs (10 to 24 atoms): 28 to 218 s each on 4 vCPUs (AMD EPYC).", "ωB97X-D3(BJ) relaxations of a cation, with its vibrations, and its single points in four functionals and with spin–orbit coupling, in PySCF (24 atoms): 2,727 s on 16 vCPUs (Intel Xeon).", "ωB97X-D3(BJ) relaxations of an anion, with its vibrations, and its single points in four functionals and with spin–orbit coupling, in PySCF (24 atoms): 4,922 s on 16 vCPUs (AMD EPYC).", "search over shapes, conformers and spins, with the learned potential OrbMol-v2 (14 atoms): 36 s on 4 vCPUs (AMD EPYC).", "ωB97X-D3(BJ) relaxations of a neutral species, with its vibrations, and its single points in four functionals and with spin–orbit coupling, and its ions at that structure, its Hartree–Fock orbitals and its dipole in small fields, in PySCF, 2 runs (11 to 14 atoms): 1,687 to 3,875 s each on 8 vCPUs (Intel Xeon).", "ωB97X-D3(BJ) relaxations of a cation, with its vibrations, and its single points in four functionals and with spin–orbit coupling, in PySCF, 2 runs (11 to 14 atoms): 1,223 to 2,150 s each on 8 vCPUs (AMD EPYC, Intel Xeon).", "ωB97X-D3(BJ) relaxations of an anion, with its vibrations, and its single points in four functionals and with spin–orbit coupling, in PySCF, 2 runs (11 to 14 atoms): 1,330 to 4,052 s each on 8 vCPUs (AMD EPYC, Intel Xeon).", "ωB97X-D3(BJ) relaxations of a neutral species, with its vibrations, and its single points in four functionals and with spin–orbit coupling, and its ions at that structure, its Hartree–Fock orbitals and its dipole in small fields, in PySCF, 2 runs (10 to 13 atoms): 278 to 519 s each on 4 vCPUs (AMD EPYC).", "ωB97X-D3(BJ) relaxations of a cation, with its vibrations, and its single points in four functionals and with spin–orbit coupling, in PySCF, 2 runs (10 to 13 atoms): 252 to 537 s each on 4 vCPUs (AMD EPYC).", "ωB97X-D3(BJ) relaxations of an anion, with its vibrations, and its single points in four functionals and with spin–orbit coupling, in PySCF (10 atoms): 441 s on 4 vCPUs (AMD EPYC).", "ωB97X-D3(BJ) relaxations of an anion, in PySCF (13 atoms): 40 s on 4 vCPUs (Intel Xeon)."]}